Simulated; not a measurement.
{"formula": "K2Se", "space_group": "Fm-3m", "property": "an insulator's quasiparticle gap, as photoemission measures it", "method": {"name": "G₀W₀, starting from the crystal as relaxed in r²SCAN+rVV10", "program": "dft", "settings": {"start": "PBE"}, "as_run": ["G₀W₀ from PBE, by the DFT code, on the structure that r²SCAN+rVV10 relaxed in the DFT code, with the screening's full dependence on frequency and without spin–orbit coupling or phonons."], "by_quantity": ["band gap, least direct gap: G₀W₀ from PBE"], "in_general": "One step of many-body perturbation theory corrects a starting functional's band edges for screened exchange and correlation. Excitons, phonons and spin–orbit coupling, which usually lower absorption edges, are left out. Started from r²SCAN it averaged 0.1 eV above 24 simple solids' measured gaps, and started from HSE06 0.3, scattering by 0.2. From r²SCAN, shallow filled d levels left gaps too narrow, by 1.4 eV in CuCl and 0.5 in ZnO, probably partly because our basis is incomplete. The DFT code calculates the quasiparticle levels. Our own scripts extrapolate them in plane waves and k-points, interpolate the corrections onto the crystal's denser bands, and for heavy atoms may estimate spin–orbit coupling from its effect in r²SCAN.", "caveats": ["One step of GW depends on its start. From PBE it usually leaves gaps too narrow, most with shallow filled d levels, or where it more than doubles PBE's gap."]}, "notes": ["G₀W₀ from PBE, by the DFT code, on the structure that r²SCAN+rVV10 relaxed in the DFT code, with the screening's full dependence on frequency and without spin–orbit coupling or phonons."], "values": {"band_gap_by_G₀W₀_from_PBE_in_eV": 3.89, "least_direct_gap_by_G₀W₀_from_PBE_in_eV": 3.98, "excess_of_the_least_direct_gap_over_the_band_gap_by_G₀W₀_from_PBE_in_eV": 0.08}, "structure": {"cell": {"a": 7.628}, "sites": [["K", "8c", 0.25, 0.25, 0.25], ["Se", "4a", 0, 0, 0]], "relaxed_in": "r²SCAN+rVV10", "starting_structure": "a measured one from the Crystallography Open Database"}, "notes_on_the_results": {"notes": ["Band gap by G₀W₀: 3.89 eV, indirect, from X to Γ. The least direct gap is 3.98 eV, at Γ.", "In PBE, G₀W₀'s two edge states lie 2.19 eV apart. With bare exact exchange in place of PBE's exchange and correlation they would lie 8.4 eV apart, so screening takes back 4.5 eV. The quasiparticles' weights Z are 0.75 at the top and 0.82 at the bottom.", "Convergence: 64 k-points, with the screening and the empty bands cut off at 100 eV, give an unconverged 3.70 eV. Extrapolating the mesh, from 27 and 64 points, changes that by +0.01 eV. Extrapolating the basis, by runs with harder PAW files and cutoffs of up to 400 eV on a coarser mesh, and by a remainder that is fitted to higher cutoffs in small cells, changes it by +0.18 eV. The numerical error is about ±0.06 eV, mostly from the basis.", "Spin–orbit coupling narrows r²SCAN's gap by 0.09 eV."], "on_the_method": {"caveats": ["The numerical error is about ±0.06 eV, mostly from the basis."], "uncertainty_of_the_calculation": {"band gap": "0.06 eV"}}}, "run_times": {"this_calculation": ["G₀W₀@PBE quasiparticle energies with their ground state, 6 runs (3 atoms): from 5 s (4 k-points, 269 bands, 100 eV screening cutoff) to 5.3 min (4 k-points, 2,033 bands, 400 eV screening cutoff) on 4 vCPUs (Intel Xeon), summing to 7.7 min.", "r²SCAN+rVV10 single point with band energies (3 atoms, 5×5×5 k-mesh, bands at 3 k-points): 3 s on 4 vCPUs (Intel Xeon).", "r²SCAN single point, 2 runs (3 atoms): 1 s (7×7×7 k-mesh) and 2 s (5×5×5 k-mesh) on 4 vCPUs.", "r²SCAN single point with band energies, 2 runs (3 atoms, 5×5×5 k-mesh): 1 s (bands at 12 k-points) and 2 s (bands at 30 k-points) on 4 vCPUs.", "r²SCAN+SOC single point with band energies (3 atoms, 5×5×5 k-mesh, with a search for the band edges over many further k-points): 11 s on 4 vCPUs (AMD EPYC).", "Together these used 32 vCPU-minutes."]}}